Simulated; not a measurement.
{"formula": "FeCrTeO6", "space_group": "P4_2nm", "property": "dielectric response", "method": {"name": "r²SCAN+U (U = 2.5 eV on Fe and 1 eV on Cr) finite displacements for the vibrations and the Born charges, by forces and Berry phases, and HSE06 perturbation theory for the electronic permittivity, at 0 K, in its magnetic order", "program": "dft", "known_error": "In our tests of this method on magnetic insulators in which HSE06 gave a value, most of them with a U, the electronic permittivity was typically 5% from the measured one (12 crystals, whose mean errors reached 10%), and the static one typically 7% (15, many measured at room temperature, whose mean errors reached 21%)."}, "notes": ["Perturbation theory here doesn't take r²SCAN with spin, so the electronic permittivity is HSE06's, on the same structure.", "The indices and the reflectance, at normal incidence, hold well below the gap and above the vibrations, and the polarisability is by Clausius and Mossotti's relation. A single permittivity is a mean over directions, and the single index and the reflectance follow from the mean electronic permittivity. The principal indices are listed lowest first, and the birefringence is their spread.", "Tensors have x along a and y in the plane of a and b, and a Born tensor is that of the atom at its site's listed position, with a row for each direction of the field. An element's sites are numbered in the structure's order.", "The listed frequencies are harmonic, at Γ and transverse, with each degenerate set given once. Stability away from Γ wasn't calculated.", "The static permittivity is for a cell that keeps its shape, so it leaves out any part from a piezoelectric strain.", "The values leave out spin–orbit coupling.", "The remaining notes are on the crystal's structure and ground state.", "In our tests on oxides, the gap in r²SCAN with a U missed measured ones by 0.5 eV on average, and was about as often too wide as too narrow.", "r²SCAN+U can choose the wrong magnetic order, or give one to a crystal that really has none."], "structure": {"cell": {"a": 4.592, "c": 9.066}, "sites": [["Fe", "2a", 0, 0, 0], ["Cr", "2a", 0, 0, 0.3295], ["Te", "2a", 0, 0, 0.6645], ["O", "4c", 0.1942, 0.1942, 0.8248], ["O", "4c", 0.202, 0.202, 0.1652], ["O", "4c", 0.1902, 0.1902, 0.5011]], "relaxed_in": "r²SCAN+U (U = 2.5 eV on Fe and 1 eV on Cr)", "starting_structure": "a calculated one from the Materials Project"}, "values": {"static_permittivity": 12.9, "electronic_permittivity": 4.78, "ionic_permittivity": 8.11, "refractive_index": 2.19, "principal_refractive_indices": [2.132, 2.132, 2.293], "birefringence": 0.161, "reflectance_below_the_gap": 0.139, "electronic_polarisability_Å3_per_formula_unit": 12.7, "static_permittivity_tensor": [[13.1, 0, 0], [0, 13.1, 0], [0, 0, 12.4]], "electronic_permittivity_tensor": [[4.55, 0, 0], [0, 4.55, 0], [0, 0, 5.26]], "born_charges_e": [{"site": "Fe", "mean": 4.09, "tensor": [[3.89, -0.52, 0], [-0.52, 3.89, 0], [0, 0, 4.49]]}, {"site": "Cr", "mean": 3.26, "tensor": [[3.11, -0.62, 0], [-0.62, 3.11, 0], [0, 0, 3.55]]}, {"site": "Te", "mean": 5.75, "tensor": [[5.66, -0.92, 0], [-0.92, 5.66, 0], [0, 0, 5.93]]}, {"site": "O1", "mean": -2.18, "tensor": [[-2.1, -0.84, -0.02], [-0.84, -2.1, -0.02], [-0.07, -0.07, -2.34]]}, {"site": "O2", "mean": -2.25, "tensor": [[-2.22, -1.05, 0.06], [-1.05, -2.22, 0.06], [0.07, 0.07, -2.3]]}, {"site": "O3", "mean": -2.13, "tensor": [[-2.01, -0.82, 0.05], [-0.82, -2.01, 0.05], [-0.15, -0.15, -2.35]]}], "infrared_active_frequencies_cm-1": [123, 177, 235, 276, 290, 309, 318, 318, 354, 367, 452, 478, 491, 527, 564, 574, 600, 605, 639, 653, 740, 749], "permittivity_that_each_adds": [0.01, 0.05, 1.39, 0.47, 0.16, 0.76, 0.37, 0.35, 0.9, 0.02, 0.16, 1.93, 0.01, 0.36, 0.03, 0.0, 0.02, 0.14, 0.95, 0.0, 0.02, 0.0], "other_optical_frequencies_cm-1": [124, 192, 204, 268, 277, 323, 335, 391, 409, 533, 619, 646, 654, 748, 776], "highest_polar_longitudinal_frequency_cm-1": 792}, "ground_state": {"method": "r²SCAN+U", "program": "dft", "energy_above_hull_meV_per_atom": 2, "magnetic_order": "ferrimagnetic"}, "notes_on_the_results": {"notes": ["Of the 8.11 that the ions add to the mean permittivity, 1.93 comes from the vibration at 478 cm⁻¹ (kinetic energy 68% O, 20% Cr and 11% Te), 1.39 from that at 235 cm⁻¹ (69% Fe and 21% O) and 0.95 from that at 639 cm⁻¹ (92% O). The polar vibrations' mean frequency, weighted by what each adds and taken over inverse squares, is 341 cm⁻¹.", "The lowest optical vibration's kinetic energy is 58% Te, 28% Fe and 12% O, and the highest one's 100% O.", "For comparison, the crystal was relaxed again and calculated wholly in PBEsol, with a U of 2.8 eV on Cr and 3.5 eV on Fe. Its volume there is 0.2% larger. Its gap on the k-mesh is then 1.16 eV. That gives a mean electronic permittivity of 6.30 and a static one of 15.2, with the lowest vibration at 109 cm⁻¹. That relaxation, and any run in PBEsol with phonons or Berry phases, count in this record's times, but not in its values."]}, "run_times": {"this_property": ["r²SCAN+U finite-difference Γ-point phonons with their ground state (18 atoms, 72 k-points, spin-polarised): 3.5 min on 16 vCPUs (AMD EPYC).", "r²SCAN+U single point with Berry-phase polarisation (18 atoms, 196 k-points, spin-polarised): 35 s on 4 vCPUs (AMD EPYC).", "r²SCAN+U single point with Berry-phase polarisation, 21 runs (18 atoms, 196 k-points, spin-polarised): 17 to 51 s each on 16 vCPUs, summing to 10 min.", "HSE06 single point (18 atoms, 32 k-points, spin-polarised): 32 s on 16 vCPUs (AMD EPYC).", "HSE06 DFPT permittivity and Born charges with their ground state (18 atoms, 32 k-points, further k-points of its own for the field's response, spin-polarised): 4.0 min on 32 vCPUs (Intel Xeon).", "PBEsol+U single point, 2 runs (18 atoms, spin-polarised): 13 s (75 k-points) and 24 s (192 k-points) on 4 vCPUs (AMD EPYC).", "PBEsol+U relaxation (18 atoms, 75 k-points, spin-polarised, 6 steps): 23 s on 4 vCPUs (AMD EPYC).", "PBEsol+U single point with band energies (18 atoms, 192 k-points, bands at 60 k-points, spin-polarised): 22 s on 16 vCPUs (AMD EPYC).", "PBEsol+U single point with band energies (18 atoms, 192 k-points, bands at 3 k-points, spin-polarised): 22 s on 4 vCPUs (AMD EPYC).", "PBEsol+U DFPT Γ-point phonons, permittivity and Born charges with their ground state (18 atoms, 128 k-points, further k-points of its own for the field's response, spin-polarised): 1.9 min on 16 vCPUs (AMD EPYC).", "Together these used 6.6 vCPU-hours."]}}